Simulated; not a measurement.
{"formula": "NiSO4", "space_group": "Cmcm", "property": "relaxed structure and ground state", "method": {"name": "r²SCAN0", "program": "dft", "in_general": "The crystal is relaxed with density functional theory in a plane-wave PAW code, using r²SCAN0, a hybrid of r²SCAN with a quarter of exact exchange, with spin. DFT starts from a learned potential's guess (PET-MAD or PET-OMat) where that lies near the starting structure, and from the starting structure too where the guess goes far. A few collinear magnetic orders are tried wherever a moment survives, and the relaxation keeps the starting symmetry unless such an order lowers it. All this is at 0 K, for perfectly ordered crystals, without zero-point energy, spin–orbit coupling, a Hubbard U or long-range dispersion forces. Here r²SCAN relaxes each crystal first and searches its magnetic orders. r²SCAN0 then relaxes it again on a coarser k-mesh, and its energy is corrected to the usual mesh by the change that r²SCAN shows between the two. In HSE06, where we tested it, that leaves an error of about 2 meV per atom in an insulator, and up to 20 in a metal. Where both functionals give a crystal no moments and a gap of over 0.15 eV, and r²SCAN shows that the coarser mesh displaces its structure, that is corrected in the same way.", "caveats": ["Elemental Ni's magnetic order and energy are in doubt, since its d orbitals have several states. In our tests in HSE06, a ferromagnet of lower symmetry lay 0.05 eV per atom below the cubic one that was compared."]}, "notes": ["Elemental Ni's magnetic order and energy are in doubt, since its d orbitals have several states. In our tests in HSE06, a ferromagnet of lower symmetry lay 0.05 eV per atom below the cubic one that was compared."], "structure": {"cell": {"a": 5.137, "b": 7.822, "c": 6.3}, "sites": [["Ni", "4a", 0, 0, 0], ["S", "4c", 0, 0.3513, 0.25], ["O", "8f", 0, 0.2507, 0.0582], ["O", "8g", 0.2347, 0.4633, 0.25]], "relaxed_in": "r²SCAN0", "starting_structure": "a measured one from the Crystallography Open Database", "before_relaxation": {"space_group": "Cmcm", "cell": {"a": 5.155, "b": 7.842, "c": 6.338}, "sites": [["Ni", "4a", 0, 0, 0], ["S", "4c", 0, 0.36, 0.25], ["O", "8f", 0, 0.25, 0.05], ["O", "8g", 0.25, 0.48, 0.25]]}}, "values": {"volume_Å3_per_atom": 10.55, "density_g_per_cm3": 4.06, "formation_energy_eV_per_atom": -1.717, "band_gap_eV": 6.94, "least_direct_gap_eV": 7.18, "magnetic_order": "antiferromagnetic", "net_spin_moment_μB_per_formula_unit": 0.0, "largest_atomic_spin_moment_μB": 1.77}, "measured": ["Measured at an unlisted temperature: a = 5.155 Å, b = 7.842 Å and c = 6.338 Å (Dimaras, Acta Crystallographica 10, 313, 1957; COD 2310561). The relaxed volume is 1.2% smaller. In the measured cell, the relaxed fractional coordinates put every atom within 0.16 Å of its measured place. One S atom's 4 nearest O in the measured crystal lie at a mean of 1.56 Å, and in the relaxed one the same atoms lie at a mean of 1.47 Å. Either the calculation or the measurement may be at fault, since published coordinates are often much less sure than the cell."], "notes_on_the_results": {"notes": ["Relaxed NiSO₄: space group Cmcm, 12 atoms in the primitive cell, 10.55 Å³ per atom, 4.06 g/cm³", "Neighbours: Ni has 6 O (2 at 2.00 and 4 at 2.10 Å) [NiO₆ octahedron, angles 81 to 99°]. S has 4 O (2 at 1.44 and 2 at 1.49 Å). O1 has 1 S at 1.44 Å and 1 Ni at 2.00 Å (S–O–Ni 134°). O2 has 1 S at 1.49 Å and 2 Ni at 2.10 Å. The shortest Ni–Ni distance is 3.15 Å.", "DFT ends in this structure both from the starting structure and from a learned potential's guess. Those two relaxations were in r²SCAN, from whose result r²SCAN0 went on.", "Formation energy: −1.717 eV per atom, from fcc Ni (space group Fm-3m, antiferromagnetic in the lowest state that our search found in r²SCAN0, unlike the real metal), orthorhombic S₈ (space group Fddd) and O₂ molecules.", "Magnetism: antiferromagnetic, with no net moment. Spins are parallel out to 3.15 Å, and opposed in all of the Ni–Ni pairs at 4.68 Å and in none at 5.14 Å. The spins form alternating (010) layers, 3.9 Å apart. The moments within atomic spheres, whose radii are about 0.4 of each atom's shortest bond and so grow with it, are Ni ±1.77, O2 ±0.04 μB. r²SCAN searched the magnetic orders from ten collinear starts, and its best with opposed spins was then relaxed in r²SCAN0, as were parallel spins. In r²SCAN0 it lies 6.2 meV per Ni below them. In r²SCAN itself, the best order with opposed spins lies 16.4 meV per Ni below parallel spins.", "r²SCAN had relaxed the crystal to 10.63 Å³ per atom.", "Band gap (r²SCAN0): 6.94 eV, indirect. The least direct gap is 7.18 eV. That is in the zone of the magnetic cell, which is twice as large as the crystal's primitive cell and folds its bands. On this structure r²SCAN's gap is 2.69 eV, and its least direct gap is 2.85 eV."]}, "run_times": {"this_calculation": ["r²SCAN single point, 19 runs: from 4 s (24 atoms, 24 k-points, spin-polarised, light settings) to 65 s (24 atoms, 144 k-points, spin-polarised) on 4 vCPUs, summing to 4.3 min.", "r²SCAN single point (24 atoms, 144 k-points, spin-polarised): 19 s on 16 vCPUs (Intel Xeon).", "r²SCAN relaxation, 2 runs (12 atoms, spin-polarised): 11 s (48 k-points, 5 steps) and 17 s (72 k-points, 7 steps) on 4 vCPUs (Intel Xeon 6975P-C).", "r²SCAN0 single point, 2 runs (spin-polarised): 30 s (24 atoms, 24 k-points) and 33 s (12 atoms, 48 k-points) on 16 vCPUs.", "PBEsol+U single point, 2 runs (spin-polarised): 5 s (12 atoms, 3×3×3 k-mesh) and 6 s (24 atoms, 12 k-points) on 4 vCPUs (Intel Xeon).", "r²SCAN0 single point, 2 runs (spin-polarised): 34 s (12 atoms, 48 k-points) and 5.8 min (24 atoms, 24 k-points) on 16 vCPUs (AMD EPYC).", "r²SCAN0 relaxation, 2 runs (spin-polarised, 6 steps): 70 s (12 atoms, 48 k-points) and 4.5 min (24 atoms, 24 k-points) on 16 vCPUs.", "r²SCAN single point with band energies, 2 runs (24 atoms, 144 k-points, spin-polarised): 25 s (bands at 73 k-points) and 25 s (bands at 28 k-points) on 16 vCPUs.", "r²SCAN0 single point with band energies (24 atoms, 36 k-points, bands at 4 k-points, spin-polarised): 45 s on 16 vCPUs (AMD EPYC).", "Together these used 4.3 vCPU-hours."]}}